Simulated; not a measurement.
{"material": "R-3m PtTe(0001) on P-3m1 Ta₂C(0001)", "family": "joints between two conductors", "design": {"substrate": "Ta2C", "film": "PtTe", "fit": 1}, "method": "One abrupt interface between two stoichiometric slabs in vacuum, at 0 K, with the film strained to the substrate. Indices are on the axes of each space group's standard setting. Each crystal was relaxed beforehand in r²SCAN+rVV10 in VASP. The learned potential PET-MAD ranked its faces and endings, and with D3 chose the arrangement, and but for magnetic metals and some other magnets set the film's thinning and inner displacements and each slab's far face, which DFT holds as they are. r²SCAN+rVV10 in our DFT code (PAW, 480 eV, dipole correction) relaxed up to 6 Å on each side of the interface, and the same atoms of each slab alone, for up to three pairs of endings. The values are those of the pair with the highest work of separation less the cost of its two cuts, which is the potential's less what the bare slabs gain in DFT.", "check_against_measurements": {"summary": "The works were compared with published values for 30 pairs. The 6 pairs of solid elements, whose values rest on estimated surface energies, were 0.27 J/m² off (root mean square), but the 24 of a metal on a carbide, nitride or boride, mostly measured as liquid drops and then raised by 28% (the median by which the solid metals' calculated surface energies exceed their liquids' measured surface tensions), were 1.3 J/m² too high on average, and their differences hardly beat predicting none (1.15 against 1.26 J/m²). The work functions of 41 faces, nearly all of elements, were 0.31 eV off, and 0.11 eV too low on average. Works between other compounds, and the distance, are unchecked. About a fifth of the library was added after this comparison: most of its magnets, ordered alloys and semimetals, every crystal of over 24 atoms, and those with Pr, Nd or a noble gas.", "properties": {"work of separation": {"bar": "missed, with an error in a change of 1.18 J/m², against a bar of 0.45 and 1.44 for predicting no change", "least_change_taken_as_resolved": "1.45 J/m²"}, "contact potential": {"bar": "missed, with an error in a change of 0.41 eV, against a bar of 0.30 and 0.82 for predicting no change", "least_change_taken_as_resolved": "0.45 eV"}}}, "warnings": ["Nothing tests how far the two crystals would react in time, or whether this interface could be grown. Other faces, endings or oxygen contents can give very different values."], "substrate": {"formula": "Ta2C", "space_group": "P-3m1", "lattice_lengths_A": [3.103, 3.103, 4.935], "face": "(0001)", "cells_in_the_ending": 1, "outer_planes_before_relaxing": "Ta, C at 1.3 Å, Ta at 2.5 Å", "on_the_relaxed_bare_face": "each element's outermost atom lies at a depth of 0.0 Å for Ta and 1.2 Å for C", "bare_work_function_eV": 5.05}, "film": {"formula": "PtTe", "space_group": "R-3m", "lattice_lengths_A": [3.96, 3.96, 20.328], "face": "(0001)", "cells_in_the_ending": 1, "outer_planes_before_relaxing": "Te, Pt at 1.2 Å, Pt at 2.7 Å", "on_the_relaxed_bare_face": "each element's outermost atom lies at a depth of 0.0 Å for Te and 1.1 Å for Pt", "note": "The lattice lengths are the unstrained crystal's, and the bare levels the strained film's.", "bare_work_function_eV": 4.86}, "fit": "4 cells of PtTe(0001) on 7 of Ta₂C(0001), with [11-20] along [5-4-10], in 58.4 Å² and 95 atoms; the film is strained by +3.6% and +3.6% in the plane and −4.2% along its normal", "values": {"work_of_separation_J_per_m2": 2.36, "shortest_distance_across_A": 2.68, "contact_potential_eV": -0.19}, "standard_errors": {}, "definitions": {"work_of_separation_J_per_m2": "The energy to part the interface into two relaxed slabs, with the film still strained.", "shortest_distance_across_A": "The shortest distance between an atom of the substrate and one of the film.", "contact_potential_eV": "The film's work function less the substrate's, on the bare faces that join."}, "search": ["the learned potential PET-MAD, with D3's dispersion, relaxed 32 placings, and has a work of separation of 2.52 J/m² for this one", "Ta₂C ends, before relaxing and in one cell of its face, in Ta, C at 1.3 Å, Ta at 2.5 Å", "PtTe ends, before relaxing and in one cell of its face, in Te, Pt at 1.2 Å, Pt at 2.7 Å"], "other_endings": [], "bonding": "shortest distance across 2.68 Å (Te–Ta, the film's atom first); contacts within 1.17 times their covalent radii and 0.7 Å of both atoms' shortest: Te–Ta 15.4 per nm² at 2.68–3.47 Å", "structure": {"cell_A": [[-1.551, 8.061, 0.0], [-6.205, -5.374, 0.0], [0.0, 0.0, 38.4]], "symbols": "Ta C Ta Ta C Ta Ta C Ta Ta C Ta Ta C Ta Ta C Ta Ta C Ta Ta C Ta Ta C Ta Ta C Ta Ta C Ta Ta C Ta Ta C Ta Ta C Ta Ta C Ta Ta C Ta Ta C Ta Ta C Ta Ta C Ta Ta C Ta Ta C Ta Te Pt Pt Te Te Pt Pt Te Te Pt Pt Te Te Pt Pt Te Te Pt Pt Te Te Pt Pt Te Te Pt Pt Te Te Pt Pt Te", "substrate_atoms": 63, "positions_from_the_learned_potential_A": [[-3.1, -1.79, 6.71], [-4.65, -2.68, 7.98], [-4.65, -0.89, 9.22], [-3.1, -1.79, 11.64], [-4.65, -2.69, 12.89], [-4.65, -0.9, 14.14], [-3.11, -1.78, 16.56], [-4.67, -2.7, 17.8], [-4.65, -0.92, 19.08], [-4.65, 0.9, 6.71], [-6.2, 0.0, 7.98], [-6.2, 1.8, 9.22], [-4.65, 0.9, 11.64], [-6.21, -0.0, 12.89], [-6.21, 1.79, 14.14], [-4.67, 0.89, 16.57], [-6.21, -0.0, 17.88], [-6.19, 1.8, 19.09], [-1.55, 0.9, 6.71], [-3.1, 0.0, 7.98], [-3.1, 1.8, 9.22], [-1.55, 0.9, 11.64], [-3.1, -0.0, 12.89], [-3.1, 1.79, 14.14], [-1.55, 0.89, 16.56], [-3.13, 0.01, 17.82], [-3.09, 1.79, 19.03], [-3.1, 3.59, 6.71], [-4.65, 2.69, 7.98], [-4.65, 4.48, 9.22], [-3.1, 3.58, 11.64], [-4.65, 2.69, 12.89], [-4.65, 4.48, 14.14], [-3.09, 3.59, 16.56], [-4.63, 2.67, 17.8], [-4.65, 4.47, 18.98], [-6.2, 3.59, 6.71], [-6.2, -5.37, 7.98], [-6.2, -3.58, 9.22], [-6.21, 3.58, 11.64], [0.0, 0.0, 12.89], [-6.21, -3.58, 14.14], [-6.21, 3.56, 16.56], [-7.75, 2.66, 17.82], [-6.21, -3.59, 19.02], [-6.2, -1.79, 6.71], [-1.55, 2.69, 7.98], [-1.55, 4.48, 9.22], [-6.21, -1.79, 11.64], [-1.55, 2.69, 12.89], [-1.55, 4.48, 14.14], [-6.2, -1.78, 16.57], [-1.53, 2.7, 17.82], [-1.57, 4.48, 19.1], [-1.55, 6.27, 6.71], [-3.1, 5.38, 7.98], [-1.55, -0.89, 9.22], [-1.55, 6.27, 11.64], [-3.1, 5.37, 12.89], [-1.55, -0.9, 14.14], [-1.54, 6.26, 16.57], [-3.1, 5.39, 17.8], [-1.55, -0.89, 19.02], [-2.33, 4.88, 31.69], [-4.65, 4.43, 30.56], [-3.1, 2.64, 29.13], [-5.43, 2.19, 27.96], [-4.66, 4.42, 25.31], [-3.14, 2.59, 24.12], [-2.31, 4.81, 22.72], [-4.66, 4.42, 21.64], [-1.55, 0.85, 31.69], [-3.88, 0.4, 30.56], [-2.32, -1.39, 29.13], [-4.65, -1.84, 27.96], [-3.88, 0.34, 25.27], [-2.28, -1.41, 24.11], [-1.56, 0.84, 22.71], [-3.9, 0.54, 21.41], [-5.43, 2.19, 31.69], [-1.55, 7.12, 30.56], [-6.2, -0.05, 29.13], [-2.32, 4.88, 27.96], [-1.51, 7.15, 25.27], [-6.21, -0.06, 24.11], [-5.5, 2.2, 22.72], [-1.66, 7.01, 21.41], [-4.65, -1.84, 31.69], [-0.78, 3.09, 30.56], [-5.43, -4.08, 29.13], [-1.55, 0.85, 27.96], [-0.83, 3.1, 25.28], [-5.45, -4.04, 24.11], [-4.62, -1.79, 22.72], [-0.64, 3.04, 21.42]], "relaxed_positions_A": [[-3.1, -1.79, 6.71], [-4.65, -2.68, 7.98], [-4.65, -0.89, 9.22], [-3.1, -1.79, 11.64], [-4.65, -2.69, 12.89], [-4.65, -0.9, 14.14], [-3.11, -1.78, 16.58], [-4.66, -2.69, 17.81], [-4.64, -0.92, 19.09], [-4.65, 0.9, 6.71], [-6.2, 0.0, 7.98], [-6.2, 1.8, 9.22], [-4.65, 0.9, 11.64], [-6.21, 0.0, 12.89], [-6.21, 1.79, 14.14], [-4.66, 0.9, 16.59], [-6.2, 0.01, 17.88], [-6.17, 1.8, 19.12], [-1.55, 0.9, 6.71], [-3.1, 0.0, 7.98], [-3.1, 1.8, 9.22], [-1.55, 0.9, 11.64], [-3.1, 0.0, 12.89], [-3.1, 1.79, 14.14], [-1.55, 0.9, 16.58], [-3.12, 0.02, 17.83], [-3.07, 1.8, 19.05], [-3.1, 3.59, 6.71], [-4.65, 2.69, 7.98], [-4.65, 4.48, 9.22], [-3.1, 3.58, 11.64], [-4.65, 2.69, 12.89], [-4.65, 4.48, 14.14], [-3.09, 3.6, 16.58], [-4.63, 2.68, 17.83], [-4.66, 4.48, 19.01], [-6.2, 3.59, 6.71], [-6.2, -5.37, 7.98], [-6.2, -3.58, 9.22], [-6.21, 3.58, 11.64], [0.0, 0.0, 12.89], [-6.21, -3.58, 14.14], [-6.2, 3.58, 16.58], [-7.75, 2.67, 17.83], [-6.2, -3.6, 19.04], [-6.2, -1.79, 6.71], [-1.55, 2.69, 7.98], [-1.55, 4.48, 9.22], [-6.21, -1.79, 11.64], [-1.55, 2.69, 12.89], [-1.55, 4.48, 14.14], [-6.2, -1.77, 16.6], [-1.53, 2.71, 17.83], [-1.57, 4.49, 19.11], [-1.55, 6.27, 6.71], [-3.1, 5.38, 7.98], [-1.55, -0.89, 9.22], [-1.55, 6.27, 11.64], [-3.1, 5.37, 12.89], [-1.55, -0.9, 14.14], [-1.53, 6.27, 16.6], [-3.1, 5.4, 17.83], [-1.56, -0.88, 19.06], [-2.37, 4.8, 31.73], [-4.7, 4.35, 30.61], [-3.15, 2.56, 29.17], [-5.47, 2.11, 28.0], [-4.7, 4.38, 25.34], [-3.16, 2.58, 24.15], [-2.34, 4.78, 22.74], [-4.69, 4.4, 21.68], [-1.6, 0.77, 31.73], [-3.93, 0.32, 30.61], [-2.37, -1.47, 29.17], [-4.7, -1.92, 28.0], [-3.88, 0.32, 25.29], [-2.33, -1.46, 24.15], [-1.59, 0.81, 22.75], [-3.93, 0.49, 21.42], [-5.48, 2.11, 31.73], [-1.6, 7.04, 30.61], [-6.25, -0.13, 29.17], [-2.37, 4.8, 28.0], [-1.56, 7.13, 25.28], [-6.23, -0.08, 24.16], [-5.52, 2.17, 22.74], [-1.66, 6.97, 21.43], [-4.7, -1.92, 31.73], [-0.82, 3.01, 30.61], [-5.48, -4.16, 29.17], [-1.6, 0.77, 28.0], [-0.86, 3.07, 25.31], [-5.48, -4.08, 24.15], [-4.65, -1.84, 22.78], [-0.68, 3.0, 21.44]], "largest_force_eV_per_A": 0.035}, "run_times": ["structure search with the learned potential PET-MAD and D3 (95 atoms): 107 s on 16 vCPUs (AMD EPYC).", "r²SCAN+rVV10 relaxation of a slab in our DFT code, 3 runs (32 to 95 atoms): 22 to 311 s each on 16 vCPUs (AMD EPYC, Intel Xeon).", "r²SCAN+rVV10 single point of a slab in our DFT code, 3 runs (32 to 95 atoms): 59 to 601 s each on 16 vCPUs (AMD EPYC, Intel Xeon)."]}